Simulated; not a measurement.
{"formula": "BiMnIrO6", "space_group": "P4_2nm", "property": "orbital make-up of the electronic states", "method": {"name": "r²SCAN+U (U = 1.7 eV on Mn), with Löwdin's projections of the states", "program": "our DFT code", "known_error": "In our tests on eleven compounds of Cr to Ni, VASP's U, which acts on other orbitals than our DFT code's, gave the d states 1 to 9 points more of the valence edge, in one made the lowest empty state another band's, and moved the d states' centre up by up to 0.4 eV and the anion's p down by up to 0.6 in the five where those were compared, while another choice of orbitals often changes a share by 10 to 60% of itself."}, "notes": ["Our DFT code projects the states on free atoms' orbitals, made orthogonal by Löwdin's method, and our own script averages over energy, so counts and shares are approximate.", "A shell's centre is the mean energy of the middle 80% of its filled states, over all its element's atoms, and its marks are the means around their 10% and 90% points. Its count includes its share of the bonds, so a formally empty shell has one too.", "What a shell has below the lowest energy that is counted, as in the 2s bands of N, O and F, is left out, so its count can be short.", "Energies are from the Fermi level, and states are counted down to −12 eV, or −17 for Bi 6s. A shell may have gaps between its marks, so its centre is a mean and needn't be a level. Weight in a distant band can pull a mark far out, and the centre too.", "The U lowers the filled states of the shell that it acts on and raises the empty ones, so these figures depend on its size.", "Densities of states are of both spins, and are converged to about 5%, except beside narrow peaks and in dips. Those at the Fermi level are averaged over about 0.1 eV, so beside a steep edge they take in its tail.", "The rest of the states lies in shells that aren't named, such as most elements' outer s, or in no orbital, as between the atoms. Most metals' empty p shells aren't projected on, so their neighbours' counts and shares take in part of that weight.", "These states are calculated without spin–orbit coupling, which would split Bi 6p and Ir 5d.", "The remaining notes are on the crystal's structure and ground state.", "The magnetic orders were compared without spin–orbit coupling, which is strong on Ir, and can change which is lowest.", "r²SCAN+U can choose the wrong magnetic order, or give one to a crystal that really has none."], "caution": "The crystal's structure or ground state is in some doubt; see the notes after the results.", "values": {"filled_shells": {"Bi 6s": {"electrons_per_atom": 1.3, "centre_eV": -9.5, "lower_mark_eV": -10.9, "upper_mark_eV": -2.2}, "Bi 6p": {"electrons_per_atom": 1.1, "centre_eV": -5.56, "lower_mark_eV": -7.6, "upper_mark_eV": -2.2}, "Mn 3d": {"electrons_per_atom": 4.9, "centre_eV": -3.81, "lower_mark_eV": -6.2, "upper_mark_eV": -1.0}, "Ir 5d": {"electrons_per_atom": 6.4, "centre_eV": -4.14, "lower_mark_eV": -7.3, "upper_mark_eV": -0.6}, "O 2p": {"electrons_per_atom": 4.9, "centre_eV": -4.13, "lower_mark_eV": -7.1, "upper_mark_eV": -1.6}}, "states_at_the_fermi_level_per_eV_per_atom": null, "mean_states_per_eV_per_atom_in_ranges_from_the_fermi_level": {"−1.5 to 0 eV": 0.37, "−0.3 to 0 eV": 0.26, "0 to 0.3 eV": 0.15, "0 to 1.5 eV": 0.27}, "shares_at_the_fermi_level_percent": {"O 2p": 41, "Ir 5d": 29, "Mn 3d": 18, "Bi 6s": 5, "Bi 6p": 1, "the rest": 6}, "states_at_the_fermi_level_per_eV_per_atom_of_its_element": null}, "structure": {"cell": {"a": 4.683, "c": 9.727}, "sites": [["Bi", "2a", 0, 0, 0], ["Mn", "2a", 0, 0, 0.3312], ["Ir", "2a", 0, 0, 0.6689], ["O", "4c", 0.1789, 0.1789, 0.5032], ["O", "4c", 0.1971, 0.1971, 0.822], ["O", "4c", 0.2092, 0.2092, 0.1742]], "relaxed_in": "r²SCAN+U (U = 1.7 eV on Mn)", "starting_structure": "a calculated one from the Alexandria database"}, "ground_state": {"method": "r²SCAN+U", "program": "our DFT code", "energy_above_hull_meV_per_atom": 97, "magnetic_order": "antiferromagnetic", "kind_of_order_is_decided_in_this_method": false}, "notes_on_the_results": {"notes": ["No value is given for the states at the Fermi level, since the states vary too steeply with energy there for an average to describe them.", "Within 1.5 eV of the Fermi level the density of states, per eV and atom and averaged over about 0.1 eV, is highest (0.84) at −0.60 eV. It stays above half of that from −0.83 to −0.38 eV. Within 1.5 eV of the Fermi level it is lowest (0.083) at −1.00 eV.", "The remaining notes are on the crystal's structure and ground state.", "The magnetic order is undecided, since the lowest states are too close to rank with confidence.", "The electrons with a U may settle in several states, and this is the lowest that a search found in this cell.", "The crystal comes out as a metal with its U, which suits insulators: a U favours moments, and an order of charges or orbitals that would open a gap can be missed.", "r²SCAN+U can leave a compound of trivalent Mn without a gap, and in another magnetic order, where the real one is an insulating antiferromagnet."]}, "run_times": {"this_property": ["Our DFT code, r²SCAN+U single point with density of states (36 atoms, 6×6×6 k-mesh, 11×11×11 k-mesh for the density of states, spin-polarised): 5.4 min on 16 vCPUs (AMD EPYC)."]}}